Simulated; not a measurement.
{"formula": "LiAgSe", "space_group": "Pmn2_1", "property": "refractive index and optical absorption", "method": {"name": "r²SCAN by independent particles, moved to HSE06's gap, without excitons, local fields, phonons or spin–orbit coupling", "program": "dft", "known_error": "In our tests on 54 crystals with direct gaps over 1.2 eV, it missed the refractive index measured below the gap by 3% on average, while Abbe numbers were about a quarter too high, and absorption near the edge was often only half the measured."}, "notes": ["The onsets share the error of HSE06's gap. In our tests on 80 compounds of Cu or Ag, HSE06 missed the measured gap by 0.35 eV on average, and was usually too narrow.", "The remaining notes are on the crystal's structure and ground state.", "r²SCAN puts Cu's and Ag's filled d levels too high, so such a compound's gap is typically 0.6 to 1.1 eV too narrow, and can close."], "caution": "Some of these results are doubtful; see the notes after them.", "structure": {"cell": {"a": 4.246, "b": 6.325, "c": 4.491}, "sites": [["Li", "2a", 0, 0.0234, 0], ["Ag", "2a", 0, 0.5473, 0.1559], ["Se", "2a", 0, 0.2141, 0.4989]], "relaxed_in": "r²SCAN", "starting_structure": "a calculated one from the Open Quantum Materials Database"}, "values": {"refractive_index_at_long_wavelengths": 2.45, "electronic_permittivity": 6.02, "refractive_index_at_589_nm": 2.62, "refractive_index_at_589_nm_by_polarisation": {"along a": 2.64, "along b": 2.72, "along c": 2.52}, "birefringence_at_long_wavelengths": 0.171, "birefringence_at_589_nm": 0.203, "abbe_number": null, "onset_of_direct_absorption_at_1_per_μm_eV": 1.57, "onset_above_band_gap_eV": 0.06, "onset_of_direct_absorption_at_10_per_μm_eV": 3.22, "direct_absorption_at_589_nm_per_μm": 2.4, "efficiency_of_an_ideal_solar_cell_0.5_μm_thick_by_direct_absorption_percent": 27.5}, "ground_state": {"method": "r²SCAN", "program": "dft", "energy_above_hull_meV_per_atom": 21, "magnetic_order": "none"}, "notes_on_the_results": {"notes": ["Every transition is moved up by 0.48 eV, which makes the least direct gap 1.52 eV, as in HSE06. That is also its band gap.", "The transition across r²SCAN's least direct gap, at Γ, is allowed: its Kane energy 2|p|²/m is 2.06 eV, as a mean over polarisations (6.2 along a, 0.00 along b and 0.00 along c).", "Some polarisation reaches 1 per μm at 1.52 eV, and at 2.63 eV all of them do, a spread of 1.11 eV. By axis, it is first reached at 1.52 eV along a, 2.41 eV along b and 2.63 eV along c.", "Up to 9 eV, the mean ε₂, smoothed by 0.1 eV, has peaks of 9.2 at 6.4 eV and 7.3 at 7.5 eV.", "Light of 589 nm lies above the direct gap, so the index there is the real part of a complex one, which we haven't tested and which can change fast with the wavelength. The mean index rises by 0.1273 from 656 to 486 nm, for an Abbe number of 12.8, which doesn't count, since the crystal absorbs at or near those wavelengths.", "Sunlight (AM1.5G) offers 28.4 mA/cm² above the band gap of 1.52 eV, of which a film 500 nm thick on a mirror, with no reflection at its front, absorbs 24.6. With only the radiative loss of a perfect absorber with that gap, a film's efficiency would be 27.5%.", "The remaining notes are on the crystal's structure and ground state.", "The crystal's relaxation began in space group P2_1 with 6 atoms in the primitive cell, and ended within 0.03 Å of the higher symmetry of space group Pmn2_1."]}, "run_times": {"this_property": ["HSE06 single point (6 atoms, 126 k-points): 9 s on 16 vCPUs (AMD EPYC).", "r²SCAN single point with independent-particle optics (6 atoms, 140 k-points, 62 bands, k·p interpolation between the k-points): 43 s on 4 vCPUs (Intel Xeon).", "r²SCAN single point with independent-particle optics (6 atoms, 140 k-points, 1 k-point for the optics, 10 empty bands): 17 s on 4 vCPUs (Intel Xeon).", "Together these used 6.4 vCPU-minutes."]}}